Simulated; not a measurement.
{"material": "amorphous Si₀.₈Al₀.₂O₁.₉ on monolayer MoTe₂", "family": "amorphous insulators on monolayer channels", "design": {"channel": "MoTe2", "host": "Si", "guest": "Al", "share": 0.2, "nitrogen": 0}, "what": "one cell of amorphous Si₀.₈Al₀.₂O₁.₉", "formula": "Al8O76Si32", "method": "Quenched from the melt with the learned potential PET-MAD, which also gave the vibrations, and relaxed with its cell in r²SCAN (our DFT code). The gap with vibrations is from one snapshot, so its difference from the gap at rest is noisy. A gap is at Γ. It passes over one filled level for every 20 anions, and up to as many empty ones that are spread over fewer than ten atoms. The optical permittivity is from r²SCAN in VASP.", "check_against_measurements": {"summary": "This method failed its check, against 20 barriers for holes by photoemission on MoS₂ and WS₂ of one or more layers. A change of insulator was 1.31 eV off (root mean square), where 0.5 was allowed and predicting no change gives 1.28. The values were 1.0 eV off, and the worst, one each of TiO₂ and ZnO, 2.5 eV. Three changes of channel on silica were 0.95 eV off, against 0.57. Six conduction edges by internal photoemission were from 0.4 eV too low to 1.4 eV too high. These figures are from before hydrogen was tethered to the anions in the melt. The channel's gap, which the barrier for electrons subtracts, is unchecked, as are the density, the permittivity and the bonds.", "properties": {}}, "caveats": ["By our own rule, a cell is partly crystallised if its cations' strongest Bragg peak is over half a perfect crystal's. Glassy ones have 0.15 to 0.4 of it, and some lie between.", "The hybrid's gaps of these glasses can miss those of real films by about 2 eV either way. Silica's is 9.9 eV against a measured 8.9 (Afanas'ev and Stesmans, 2000)."], "quench_ps": 13.8, "partly_crystallised": false, "density_g_cm3": 2.165, "optical_permittivity_zz": 2.111, "gap_ev": {"r2scan": 5.516, "hse06": 6.62, "dielectric_dependent_pbe0": 9.702, "dielectric_dependent_pbe0_with_vibrations": 9.284}, "cations": {"Al": {"anions_around": 3.875, "median_bond_angstrom": 1.728}, "Si": {"anions_around": 4.0, "median_bond_angstrom": 1.617}}, "largest_force_left_ev_angstrom": 0.042, "structure_from_learned_potential": {"lattice_angstrom": [[12.109, 0.0, 0.0], [0.0, 12.109, 0.0], [0.0, 0.0, 12.109]], "sites_fractional": [["O", 0.7412, 0.9471, 0.011], ["O", 0.3558, 0.1356, 0.7414], ["O", 0.4988, 0.0636, 0.31], ["O", 0.0194, 0.7446, 0.4572], ["O", 0.6359, 0.6616, 0.2543], ["O", 0.6447, 0.3646, 0.5514], ["O", 0.9564, 0.621, 0.7896], ["Si", 0.0342, 0.526, 0.741], ["O", 0.4619, 0.3647, 0.3059], ["O", 0.6036, 0.8661, 0.537], ["O", 0.5416, 0.4822, 0.7006], ["O", 0.4513, 0.124, 0.5356], ["O", 0.3601, 0.5941, 0.6604], ["O", 0.5549, 0.8866, 0.1996], ["Si", 0.4616, 0.7146, 0.9452], ["O", 0.356, 0.6623, 0.0106], ["Si", 0.1391, 0.6902, 0.4656], ["Si", 0.8578, 0.6539, 0.8766], ["O", 0.0273, 0.1592, 0.1025], ["O", 0.8572, 0.787, 0.9019], ["O", 0.2263, 0.9272, 0.0271], ["Si", 0.3823, 0.4146, 0.402], ["Si", 0.5143, 0.1778, 0.0313], ["Si", 0.8777, 0.6414, 0.1199], ["Si", 0.7347, 0.8728, 0.5792], ["O", 0.1271, 0.557, 0.4694], ["Si", 0.4714, 0.9878, 0.2037], ["O", 0.1465, 0.1514, 0.4559], ["O", 0.7489, 0.9991, 0.6167], ["Al", 0.9875, 0.8416, 0.18], ["Si", 0.0987, 0.3035, 0.8115], ["Si", 0.3435, 0.8514, 0.7838], ["O", 0.8262, 0.8525, 0.4842], ["O", 0.0542, 0.2628, 0.6935], ["O", 0.8128, 0.7604, 0.1126], ["O", 0.1776, 0.0541, 0.2066], ["Al", 0.544, 0.117, 0.4293], ["O", 0.1512, 0.5763, 0.7065], ["O", 0.8923, 0.5963, 0.9953], ["O", 0.4395, 0.2184, 0.9252], ["Si", 0.7251, 0.257, 0.5458], ["O", 0.9429, 0.1459, 0.5254], ["Al", 0.5558, 0.7469, 0.1749], ["O", 0.0598, 0.4309, 0.8286], ["O", 0.9179, 0.5087, 0.4226], ["Al", 0.3672, 0.6794, 0.3631], ["O", 0.0342, 0.2405, 0.9084], ["O", 0.9945, 0.0983, 0.3139], ["O", 0.7569, 0.5638, 0.5876], ["Si", 0.3244, 0.1975, 0.8572], ["Si", 0.9965, 0.1333, 0.9752], ["Si", 0.0796, 0.144, 0.221], ["Al", 0.9705, 0.2746, 0.5793], ["O", 0.9301, 0.8698, 0.3024], ["O", 0.3476, 0.9287, 0.212], ["O", 0.8383, 0.3305, 0.5275], ["O", 0.5003, 0.2759, 0.6853], ["Si", 0.4794, 0.5964, 0.7184], ["O", 0.1396, 0.8398, 0.1941], ["O", 0.2347, 0.2944, 0.827], ["Si", 0.0261, 0.0846, 0.4453], ["Si", 0.529, 0.3827, 0.6138], ["O", 0.2537, 0.947, 0.8122], ["O", 0.513, 0.2824, 0.1138], ["O", 0.0005, 0.6865, 0.1748], ["O", 0.4141, 0.8559, 0.6665], ["Si", 0.4967, 0.795, 0.5751], ["Al", 0.717, 0.6517, 0.6857], ["O", 0.2575, 0.1183, 0.9403], ["O", 0.2128, 0.7122, 0.3527], ["O", 0.8163, 0.555, 0.1964], ["O", 0.5541, 0.6882, 0.6484], ["O", 0.753, 0.7884, 0.6765], ["Si", 0.4645, 0.1485, 0.6656], ["O", 0.2732, 0.3362, 0.4121], ["Al", 0.1444, 0.6928, 0.218], ["O", 0.9903, 0.4704, 0.6242], ["Si", 0.2458, 0.6606, 0.6787], ["O", 0.619, 0.4587, 0.174], ["O", 0.3544, 0.5402, 0.3799], ["Si", 0.697, 0.0802, 0.7068], ["O", 0.9504, 0.9085, 0.0622], ["O", 0.7438, 0.6156, 0.8225], ["O", 0.6717, 0.1735, 0.4566], ["O", 0.8639, 0.1242, 0.9787], ["O", 0.4091, 0.4805, 0.1284], ["Si", 0.9475, 0.8567, 0.4311], ["O", 0.5584, 0.725, 0.0325], ["O", 0.6409, 0.1465, 0.9944], ["Si", 0.1966, 0.0023, 0.9207], ["O", 0.2639, 0.744, 0.7786], ["Si", 0.2271, 0.941, 0.1592], ["O", 0.4134, 0.6877, 0.22], ["O", 0.7365, 0.2024, 0.6673], ["O", 0.743, 0.0515, 0.8254], ["O", 0.2233, 0.594, 0.1602], ["O", 0.0654, 0.0304, 0.918], ["Si", 0.8372, 0.8544, 0.0154], ["Si", 0.6922, 0.5416, 0.2522], ["Si", 0.0221, 0.48, 0.4924], ["Si", 0.1593, 0.2733, 0.4007], ["O", 0.4315, 0.7533, 0.4675], ["Al", 0.7867, 0.4786, 0.4814], ["O", 0.0289, 0.9549, 0.4754], ["O", 0.4378, 0.405, 0.5221], ["O", 0.7008, 0.4829, 0.3688], ["O", 0.4284, 0.8318, 0.8857], ["O", 0.063, 0.3473, 0.4718], ["O", 0.5636, 0.0714, 0.7122], ["Si", 0.3515, 0.6006, 0.1285], ["Si", 0.502, 0.3968, 0.1804], ["O", 0.4668, 0.0691, 0.095], ["O", 0.128, 0.2602, 0.2709], ["Si", 0.7443, 0.0701, 0.9564], ["O", 0.2129, 0.7293, 0.5681], ["O", 0.4849, 0.6279, 0.8454]]}, "structure_after_r2scan": {"lattice_angstrom": [[11.885, 0.163, -0.037], [0.163, 12.427, -0.101], [-0.037, -0.101, 12.106]], "sites_fractional": [["O", 0.74, 0.9479, 0.0043], ["O", 0.3517, 0.1414, 0.7411], ["O", 0.4996, 0.0607, 0.3131], ["O", 0.0175, 0.7504, 0.4506], ["O", 0.6331, 0.6616, 0.2585], ["O", 0.6415, 0.3607, 0.5528], ["O", 0.9595, 0.621, 0.7911], ["Si", 0.0381, 0.5243, 0.7446], ["O", 0.4698, 0.3659, 0.3071], ["O", 0.6013, 0.8576, 0.5389], ["O", 0.5413, 0.4807, 0.7021], ["O", 0.4485, 0.1379, 0.5331], ["O", 0.364, 0.6017, 0.6604], ["O", 0.5579, 0.8863, 0.1985], ["Si", 0.4625, 0.7117, 0.9481], ["O", 0.3574, 0.6584, 0.0115], ["Si", 0.1354, 0.688, 0.4655], ["Si", 0.8582, 0.6559, 0.8766], ["O", 0.0258, 0.1607, 0.1007], ["O", 0.8572, 0.7859, 0.8999], ["O", 0.2239, 0.9297, 0.0249], ["Si", 0.3832, 0.4133, 0.4008], ["Si", 0.5137, 0.1782, 0.0359], ["Si", 0.8761, 0.6479, 0.1208], ["Si", 0.7353, 0.8705, 0.5751], ["O", 0.1248, 0.5582, 0.468], ["Si", 0.4742, 0.9887, 0.204], ["O", 0.1494, 0.1519, 0.4524], ["O", 0.744, 0.9944, 0.6134], ["Al", 0.9905, 0.8425, 0.1762], ["Si", 0.0936, 0.3048, 0.8157], ["Si", 0.341, 0.8464, 0.7865], ["O", 0.824, 0.8588, 0.475], ["O", 0.0551, 0.2661, 0.6947], ["O", 0.8096, 0.7654, 0.1103], ["O", 0.168, 0.0457, 0.2089], ["Al", 0.5432, 0.1235, 0.4278], ["O", 0.1598, 0.5691, 0.7171], ["O", 0.891, 0.6014, 0.9961], ["O", 0.4354, 0.2174, 0.9314], ["Si", 0.7262, 0.2561, 0.5444], ["O", 0.9457, 0.1485, 0.5282], ["Al", 0.5551, 0.7486, 0.1784], ["O", 0.0544, 0.4304, 0.8323], ["O", 0.9178, 0.5016, 0.4237], ["Al", 0.3689, 0.6715, 0.3645], ["O", 0.0255, 0.2419, 0.9075], ["O", 0.9877, 0.1051, 0.3147], ["O", 0.7585, 0.5579, 0.5912], ["Si", 0.3209, 0.1966, 0.8609], ["Si", 0.9937, 0.1364, 0.9732], ["Si", 0.0746, 0.1423, 0.2208], ["Al", 0.974, 0.2752, 0.578], ["O", 0.933, 0.8789, 0.2967], ["O", 0.3498, 0.9318, 0.2087], ["O", 0.8387, 0.3299, 0.5284], ["O", 0.495, 0.281, 0.6898], ["Si", 0.4848, 0.5965, 0.7202], ["O", 0.1456, 0.8355, 0.1905], ["O", 0.2304, 0.2944, 0.8371], ["Si", 0.0269, 0.0871, 0.4436], ["Si", 0.525, 0.3822, 0.6168], ["O", 0.2545, 0.9467, 0.8108], ["O", 0.5188, 0.2837, 0.1156], ["O", 0.0004, 0.6917, 0.1755], ["O", 0.413, 0.8466, 0.67], ["Si", 0.4971, 0.7868, 0.5779], ["Al", 0.7222, 0.6548, 0.6816], ["O", 0.2565, 0.1154, 0.9392], ["O", 0.2132, 0.7081, 0.3553], ["O", 0.8181, 0.5638, 0.1979], ["O", 0.5608, 0.6845, 0.6514], ["O", 0.7648, 0.7847, 0.6663], ["Si", 0.4605, 0.1575, 0.6647], ["O", 0.2755, 0.3342, 0.4032], ["Al", 0.1468, 0.6935, 0.2184], ["O", 0.9969, 0.4723, 0.6254], ["Si", 0.2433, 0.6596, 0.684], ["O", 0.6251, 0.4594, 0.1751], ["O", 0.3548, 0.5362, 0.3779], ["Si", 0.697, 0.0804, 0.7019], ["O", 0.9524, 0.9043, 0.0574], ["O", 0.7427, 0.6226, 0.82], ["O", 0.6733, 0.1767, 0.452], ["O", 0.8603, 0.123, 0.9784], ["O", 0.4131, 0.4804, 0.13], ["Si", 0.9483, 0.864, 0.4252], ["O", 0.5603, 0.723, 0.0367], ["O", 0.6387, 0.1437, 0.9921], ["Si", 0.1959, 0.0032, 0.9189], ["O", 0.2577, 0.7452, 0.7823], ["Si", 0.226, 0.9388, 0.1575], ["O", 0.4123, 0.686, 0.2214], ["O", 0.7386, 0.1974, 0.6624], ["O", 0.744, 0.0508, 0.8204], ["O", 0.2233, 0.5926, 0.1598], ["O", 0.0624, 0.0343, 0.9142], ["Si", 0.8363, 0.8544, 0.0126], ["Si", 0.6936, 0.5445, 0.2544], ["Si", 0.0256, 0.4777, 0.4936], ["Si", 0.1618, 0.2702, 0.3976], ["O", 0.4312, 0.7427, 0.4712], ["Al", 0.7863, 0.4748, 0.4835], ["O", 0.0295, 0.9598, 0.4709], ["O", 0.4313, 0.4047, 0.5249], ["O", 0.7002, 0.4871, 0.3703], ["O", 0.426, 0.8259, 0.89], ["O", 0.0676, 0.3462, 0.4733], ["O", 0.5612, 0.0786, 0.7082], ["Si", 0.3535, 0.5986, 0.1288], ["Si", 0.5083, 0.3973, 0.1816], ["O", 0.4689, 0.0735, 0.1006], ["O", 0.1273, 0.2543, 0.2688], ["Si", 0.7428, 0.0676, 0.9518], ["O", 0.2019, 0.7237, 0.5747], ["O", 0.4895, 0.6278, 0.8472]]}, "run_times": ["r²SCAN and HSE06 on the channel in our DFT code, 2 runs (3 to 12 atoms): 17 to 235 s each on 16 vCPUs (AMD EPYC, Intel Xeon).", "melt, quench and vibrations of the glass with PET-MAD, 6 runs (116 atoms): 2,184 to 2,346 s each on 4 vCPUs (AMD EPYC).", "r²SCAN relaxation of the glass in our DFT code, 6 runs (116 atoms): 107 to 225 s each on 16 vCPUs (AMD EPYC, Intel Xeon).", "levels of the glass in our DFT code, once with HSE06 and twice with dielectric-dependent PBE0, 6 runs (116 atoms): 189 to 423 s each on 16 vCPUs (AMD EPYC).", "melt and quench of the film with PET-MAD, 16 runs (186 atoms): 1,170 to 4,324 s each on 4 vCPUs (AMD EPYC, Intel Xeon).", "relaxation of the sheet on the film with PET-MAD and D3, 16 runs (222 atoms): 430 to 1,488 s each on 4 vCPUs (AMD EPYC, Intel Xeon).", "r²SCAN+rVV10 relaxation of the stack in our DFT code, 16 runs (222 atoms): 100 to 202 s each on 16 vCPUs (AMD EPYC, Intel Xeon)."]}